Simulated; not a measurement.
{"formula": "NaUO2Cl2", "space_group": "Amm2", "property": "magnetic ordering temperature, exchange couplings and magnons", "method": {"name": "r²SCAN+U (U = 1 eV on uranium) fit to collinear orders' energies, with a classical Monte Carlo", "program": "The DFT code and UppASD 6.0.2", "known_error": "Our tests had too few crystals with such spins to give its error."}, "notes": ["The couplings are from the energies of collinear orders, with the relaxed crystal held. 18 runs were made, in cells of up to 24 atoms. The k-meshes have 20 to 40 points.", "The Curie–Weiss temperature is much rougher than an ordering temperature, and can have the wrong sign where couplings compete.", "With the same couplings, quantum spins S would have mean-field and Curie–Weiss temperatures (S + 1)/S times as large as these classical ones.", "With a U the couplings and magnons may still be too strong. Classical spins order too low, which can hide that in the temperature.", "The remaining notes are on the crystal's structure and ground state.", "The ground state's moments on uranium are the spins alone, without the orbital moments that spin–orbit coupling brings. The real moments on uranium, and their order, may be quite different, or they may vanish.", "In our tests on UO₂, CeO₂ and CeF₃, the gap in r²SCAN+U was about 1 to 3 eV too narrow (against the measured gaps in Chen and Kaltsoyannis, J. Phys. Chem. C 126, 11426, 2022; Lukens et al., Chemical Science, 2023; and Itoh et al., Journal of Luminescence, 2009).", "With spin–orbit coupling a gap in r²SCAN+U is usually too narrow, so it needn't be nearer the real one than the gap without.", "r²SCAN+U can choose the wrong magnetic order, or give one to a crystal that really has none."], "caution": "Some of these results are doubtful; see the notes after them.", "structure": {"cell": {"a": 4.118, "b": 4.137, "c": 16.742}, "sites": [["Na", "2a", 0, 0, 0], ["U", "2b", 0.5, 0, 0.2736], ["O", "2a", 0, 0, 0.2774], ["O", "2b", 0.5, 0, 0.7781], ["Cl", "2b", 0.5, 0, 0.1126], ["Cl", "2b", 0.5, 0, 0.4389]], "relaxed_in": "r²SCAN+U (U = 1 eV on uranium)", "starting_structure": "a calculated one, made by putting other elements into a structure from the Materials Project or the Crystallography Open Database and relaxing it with the learned potential PET-OMat"}, "values": {"neel_temperature_K": null}, "ground_state": {"method": "r²SCAN+U", "program": "dft", "energy_above_hull_meV_per_atom": 32, "magnetic_order": "antiferromagnetic"}, "notes_on_the_results": {"notes": ["Because of the f moments of U, none of the figures below is given as a value.", "They are fitted to E = −Σ J e·e over pairs of unit vectors, so a positive J favours parallel spins. There are 6 couplings, out to 8.6 Å, which take in those of longer bonds. The fit misses the energies by 0.00 meV per spin, where those energies span 17 meV per spin. The spins are U 1.0 μB, by the orders' net moments. Spin–orbit coupling is left out, and the functional describes the f moments of U badly, so what follows may be far from the truth.", "The chief couplings in meV, each with the first atom's number of such neighbours and how their spins lie: U–U −4.39 (2 at 4.12 Å, opposed), −4.27 (2 at 4.14 Å, opposed), +0.01 (4 at 5.84 Å, parallel), +0.10 (2 at 8.24 Å, parallel), +0.09 (2 at 8.27 Å, parallel), 0.00 (4 at 8.62 Å, half opposed).", "All of one atom's couplings add up to: U +17.7 meV. In such a sum each counts as positive where it favours this order. In the model, parallel spins lie 17 meV per spin above this order, with the structure held.", "In the model this order is stable against every small turn, so no spiral, canting or other order lies lower.", "In a classical Monte Carlo (UppASD) it orders at 30 K, against 69 K in mean field. In one direction its order has next to no stiffness, since its layers or chains are hardly coupled or since couplings cancel, and a lone layer or chain of such spins never quite orders. So the Monte Carlo's figure is only an estimate: the temperature at which the order spreads across the finite sample that was simulated, or across one of its layers. Whether and where the real crystal orders would depend on its anisotropy and on quantum fluctuations, which are left out. The Curie–Weiss temperature is −65 K for these classical spins.", "Magnons, by UppASD's linear spin-wave theory without anisotropy: their band is 36 meV wide, and long waves travel at 16 km/s in the fastest direction. The long waves' speed in the slowest direction couldn't be settled."]}, "run_times": {"this_property": ["r²SCAN+U single point, 12 runs (spin-polarised): from 63 s (12 atoms, 40 k-points) to 4.1 min (24 atoms, 20 k-points) on 4 vCPUs (Intel Xeon), summing to 21 min.", "r²SCAN+U single point, 6 runs (24 atoms, spin-polarised): from 28 s (3×3×3 k-mesh) to 97 s (24 k-points) on 16 vCPUs, summing to 6.4 min.", "UppASD, classical Heisenberg Monte Carlo temperature scan with the model's ground state and spin waves (2 spins and 16 couplings per cell, supercells of some thousands of spins): 22 s on 16 vCPUs (Intel Xeon).", "Together these used 3.2 vCPU-hours."]}}